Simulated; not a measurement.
{"formula": "RbNaNbCl6", "space_group": "P-31c", "property": "refractive index and optical absorption", "method": {"name": "r²SCAN+rVV10 by independent particles, moved to HSE06's gap, without excitons, local fields, phonons or spin–orbit coupling", "program": "dft", "known_error": "We have no test on magnets, and in our tests on 54 other crystals with direct gaps over 1.2 eV, it missed the refractive index measured below the gap by 3% on average."}, "notes": ["The onsets share the error of HSE06's gap. In our one test on a magnet of a 4d or 5d metal HSE06's gap was about 2 eV wider than the measured one, and in 44 magnetic insulators of 3d metals it missed by 0.7 eV on average.", "The remaining notes are on the crystal's structure and ground state.", "Without a U, the gap in r²SCAN+rVV10 of a compound with moments on an open d shell can be several times too narrow.", "r²SCAN+rVV10 can choose the wrong magnetic order, or give one to a crystal that really has none."], "caution": "Some of these results are doubtful; see the notes after them.", "structure": {"cell": {"a": 6.83, "c": 13.68}, "sites": [["Rb", "2b", 0, 0, 0], ["Na", "2c", "1/3", "2/3", 0.25], ["Nb", "2d", "2/3", "1/3", 0.25], ["Cl", "12i", 0.0366, 0.3876, 0.6462]], "relaxed_in": "r²SCAN+rVV10", "starting_structure": "a calculated one from the Alexandria database"}, "values": {"refractive_index_at_long_wavelengths": 1.73, "electronic_permittivity": 2.98, "refractive_index_at_589_nm": 1.69, "refractive_index_at_589_nm_by_polarisation": {"across c": 1.68, "along c": 1.72}, "birefringence_at_long_wavelengths": 0.033, "birefringence_at_589_nm": 0.084, "abbe_number": null, "onset_of_direct_absorption_at_1_per_μm_eV": 1.73, "onset_above_band_gap_eV": 0.13, "onset_of_direct_absorption_at_10_per_μm_eV": 4.58, "direct_absorption_at_589_nm_per_μm": 0, "efficiency_of_an_ideal_solar_cell_0.5_μm_thick_by_direct_absorption_percent": 7.7}, "ground_state": {"method": "r²SCAN+rVV10", "program": "dft", "energy_above_hull_meV_per_atom": 57, "magnetic_order": "ferromagnetic", "kind_of_order_is_decided_in_this_method": false}, "notes_on_the_results": {"notes": ["Every transition is moved up by 1.18 eV, which makes the least direct gap 1.62 eV, as in HSE06. That is also its band gap, to within 0.02 eV.", "The transition across r²SCAN+rVV10's least direct gap, at M, is forbidden or nearly so: its Kane energy 2|p|²/m is under 0.01 eV. The first transition at that point whose mean Kane energy is 1 eV or more lies 2.97 eV higher.", "The polarisations' onsets lie close together: their spread, from where one reaches 1 per μm to where all do, is 0.02 eV.", "Up to 9 eV, the mean ε₂, smoothed by 0.1 eV, has 5 peaks, of which the lowest in energy and the most prominent are 0.61 at 1.8 eV, 3.5 at 5.1 eV, 3.7 at 7.6 eV and 4.4 at 8.7 eV.", "The mean index rises by 0.1637 from 656 to 486 nm, for an Abbe number of 4.2, which doesn't count, since the crystal absorbs at or near those wavelengths.", "Sunlight (AM1.5G) offers 25.4 mA/cm² above the band gap of 1.60 eV, of which a film 500 nm thick on a mirror, with no reflection at its front, absorbs 6.6. With only the radiative loss of a perfect absorber with that gap, a film's efficiency would be 7.7%. That is as uncertain as the absorption near the edge.", "The shift exceeds the gap that it corrects, so the strength of the absorption near the edge is uncertain. Where that absorption is strong, the index is uncertain too, even at long wavelengths. In a magnet one shift for all transitions is crude, and those within an ion's own shell, which colour many such crystals, are missing. Its magnetic order, with its orbitals, has less symmetry than the given structure, and so adds to any difference between polarisations. Domains, or warmth, would average that part out.", "The order of its spins splits polarisations that the given structure makes alike, so the spread of the onsets is unsure, and the birefringence may owe something to that order.", "The remaining notes are on the crystal's structure and ground state.", "The magnetic order is undecided, since the lowest states are too close to rank with confidence.", "The gap depends on the order: in r²SCAN+rVV10 and on the same k-points, another state, with opposed spins and no net moment, has a gap that is 0.08 eV wider.", "A distortion to a lower symmetry strains the crystal by up to 0.6% and shifts atoms by up to 0.04 Å, which is averaged out in the structure that is given."]}, "run_times": {"this_property": ["HSE06 single point with band energies (18 atoms, 18 k-points, bands at 4 k-points, spin-polarised): 39 s on 16 vCPUs (Intel Xeon).", "r²SCAN+rVV10 single point with independent-particle optics (18 atoms, 75 k-points, 181 bands, k·p interpolation between the k-points, spin-polarised): 90 s on 16 vCPUs (Intel Xeon).", "r²SCAN+rVV10 single point with independent-particle optics (18 atoms, 75 k-points, 1 k-point for the optics, 34 empty bands, spin-polarised): 63 s on 16 vCPUs (Intel Xeon).", "Together these used 51 vCPU-minutes."]}}